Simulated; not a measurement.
{"formula": "Sc4GaSiO", "space_group": "Cmcm", "property": "Bader charges", "method": {"name": "r²SCAN, with Bader's analysis of the density", "program": "our DFT code", "known_error": "In our tests on over 100 crystals, our DFT code's and VASP's mean charges of an element differed by 0.01 e in the median, and by about 0.3 e at most, in perchlorates, where our DFT code's match a calculation with all the electrons."}, "notes": ["Sites are numbered by element in the order of the structure's list, and are given only where an element's atoms differ by 0.05 e or more.", "A Bader charge is not an oxidation state: in a salt it's usually smaller, and in an alloy it also counts how the atoms share the space.", "Our own script averages the atoms' charges, and gives any maximum of the density on a bond between two like atoms of a non-metal or metalloid to those atoms.", "Electrons between the atoms, as in an electride, count as an atom's unless the density has a maximum there.", "The remaining notes are on the crystal's structure and ground state.", "r²SCAN can give a metal moments that are too large, or that the real one lacks, and can choose the wrong order."], "values": {"mean_charges_e": {"Sc": 1.5, "Ga": -2.19, "Si": -2.28, "O": -1.51}, "charges_of_unlike_sites_e": {"Sc1": 1.51, "Sc2": 1.53, "Sc3": 1.47}, "mean_basin_volumes_Å3": {"Sc": 12.0, "Ga": 33.5, "Si": 34.0, "O": 11.6}}, "structure": {"cell": {"a": 5.892, "b": 14.638, "c": 5.892}, "sites": [["Sc", "4c", 0, 0.0785, 0.25], ["Sc", "4c", 0, 0.4196, 0.25], ["Sc", "8d", 0.25, 0.25, 0], ["Ga", "4c", 0, 0.6112, 0.25], ["Si", "4c", 0, 0.8866, 0.25], ["O", "4c", 0, 0.2526, 0.25]], "relaxed_in": "r²SCAN", "starting_structure": "a calculated one from the Alexandria database"}, "ground_state": {"method": "r²SCAN", "program": "our DFT code", "energy_above_hull_meV_per_atom": 80, "magnetic_order": "ferromagnetic"}, "run_times": {"this_property": ["Our DFT code, r²SCAN single point with Bader charges (14 atoms, 420 k-points, spin-polarised): 47 s on 16 vCPUs (AMD EPYC)."]}}